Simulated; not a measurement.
{"formula": "In2Se3", "space_group": "I4_1md", "property": "band gap under pressure", "method": {"name": "r²SCAN+rVV10, from cells of slightly less and more volume with the shape and atoms relaxed, at 0 K", "program": "dft", "known_error": "In our tests of r²SCAN on nine mostly stiff crystals without moments, the gap's dE/d ln V was on average 1.0 eV from the measured one and its dE/dP 7 meV per GPa, though a soft crystal's error per GPa can be many times that."}, "notes": ["The remaining notes are on the crystal's structure and ground state.", "The gap in r²SCAN+rVV10 is typically 20 to 30% too narrow, by our tests."], "caution": "Some of these results are doubtful; see the notes after them.", "values": {"gap_slope_with_pressure_meV_per_GPa": -13.6, "gap_slope_with_log_volume_eV": 0.25, "least_direct_gap_slope_with_log_volume_eV": 0.25, "hydrostatic_bulk_modulus_GPa": 18.5}, "measured": ["Measured on In2Se3 (beta' (monoclinic, layered), C2/m): bulk modulus 41.7 GPa (powder, synchrotron XRD in diamond anvil cell)."], "structure": {"cell": {"a": 7.512, "c": 11.767}, "sites": [["In", "8b", 0, 0.2358, 0], ["Se", "4a", 0, 0, 0.616], ["Se", "8b", 0, 0.2417, 0.2204]], "relaxed_in": "r²SCAN+rVV10", "starting_structure": "a calculated one from the Alexandria database"}, "ground_state": {"method": "r²SCAN+rVV10", "program": "dft", "energy_above_hull_meV_per_atom": 46, "band_gap_eV": 1.76, "magnetic_order": "none"}, "notes_on_the_results": {"notes": ["With 2% less and more volume (steps of 0.02 in ln V), and the shape and atoms relaxed, the pressure changes by +0.39 and −0.36 GPa, which is a bulk modulus of 18.5 GPa. Each 1% of volume changes a by 0.28% and c by 0.45%.", "The r²SCAN+rVV10 gap changes by −9 meV when squeezed and by +1 meV when stretched, so dE/d ln V is 0.25 eV and dE/dP is −13.6 meV per GPa. The two sides differ, so that slope is rough.", "The gap stays direct, so the least direct gap has nearly the same slope.", "A slope of under 1 eV in the volume is within the method's error, so even its sign is unsure.", "The remaining notes are on the crystal's structure and ground state.", "The crystal lies 46 meV per atom above another structure of this formula, one built by analogy with a form of In₂S₃, in space group I4_1/amd.", "Another structure of this formula, a measured one (COD 2106380) in space group P6_1, lies 42 meV per atom below the crystal."]}, "run_times": {"this_property": ["r²SCAN+rVV10 relaxation in a fixed cell, 5 runs (10 atoms, 5×5×5 k-mesh): from 12 s (3 steps) to 20 s (5 steps) on 16 vCPUs (AMD EPYC), summing to 84 s.", "r²SCAN+rVV10 single point with band energies, 3 runs (10 atoms, 3×3×3 k-mesh, bands at 32 k-points): 20 to 21 s each on 4 vCPUs (AMD EPYC), summing to 62 s.", "Together these used 27 vCPU-minutes."]}}